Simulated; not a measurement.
{"formula": "CaMg5Bi4", "space_group": "P-3m1", "property": "band gap", "method": {"name": "HSE06, without phonons or spin–orbit coupling, but for the values that name the coupling", "program": "dft", "known_error": "In our tests on 56 compounds of Tl, Pb or Bi, HSE06 without spin–orbit coupling missed the measured gap by 0.5 eV on average, and was usually too wide."}, "notes": ["HSE06's band edges were sought on its k-mesh, at points where the ground state's bands lie at or near their edges, and where its own levels pointed to a narrower gap. So a place that symmetry doesn't fix is usually taken from those bands, and is only rough.", "The change that spin–orbit coupling makes to the gap is from HSE06 made self-consistent with it.", "In our tests on 16 gaps under 4 eV, HSE06 with the coupling was 0.2 eV narrower than measured on average, and it can be 1 eV narrower in an ionic crystal.", "Coordinates of k are in the reciprocal axes of the conventional cell."], "caution": "Some of these results are doubtful; see the notes after them.", "values": {"band_gap_eV": 0.52, "gap_type": "indirect", "valence_top_at": "Γ", "conduction_bottom_at": "near k = (0, 0.44, 0.25)", "least_direct_gap_eV": 0.68, "least_direct_gap_at": "Γ", "band_gap_with_spin_orbit_eV": 0.0}, "structure": {"cell": {"a": 4.69, "c": 15.036}, "sites": [["Ca", "1a", 0, 0, 0], ["Mg", "1b", 0, 0, 0.5], ["Mg", "2d", "1/3", "2/3", 0.1919], ["Mg", "2d", "1/3", "2/3", 0.6795], ["Bi", "2d", "1/3", "2/3", 0.3911], ["Bi", "2d", "1/3", "2/3", 0.8766]], "relaxed_in": "r²SCAN+rVV10", "starting_structure": "a calculated one, made by putting other elements into a structure from the Materials Project or the Crystallography Open Database and relaxing it with the learned potential PET-OMat"}, "ground_state": {"method": "r²SCAN+rVV10", "program": "dft", "energy_above_hull_meV_per_atom": 1, "band_gap_eV": 0.51, "band_gap_with_spin_orbit_eV": 0.0, "magnetic_order": "none"}, "notes_on_the_results": {"notes": ["With the coupling, any gap is under 0.05 eV."]}, "run_times": {"this_property": ["HSE06 single point with band energies, 2 runs (10 atoms): 22 s (36 k-points, bands at 3 k-points) and 31 s (72 k-points, bands at 1 k-point) on 16 vCPUs (AMD EPYC).", "HSE06+SOC single point with band energies (10 atoms, 36 k-points, bands at 1 k-point): 2.8 min on 32 vCPUs (AMD EPYC).", "Together these used 1.7 vCPU-hours."]}}